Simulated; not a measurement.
{"formula": "LaNiSn3", "space_group": "I4mm", "property": "orbital make-up of the electronic states", "method": {"name": "r²SCAN, with Löwdin's projections of the states", "program": "our DFT code", "known_error": "In our tests on 61 crystals, our DFT code and VASP agreed within 0.05 eV on a centre and 1 point on a share nine times in ten, but another choice of orbitals often changes a share by 10 to 60% of itself, and typically moves a centre by 0.1 eV, or by 0.3 for an early metal's d and 0.7 for a metal's p."}, "notes": ["Our DFT code projects the states on free atoms' orbitals, made orthogonal by Löwdin's method, and our own script averages over energy, so counts and shares are approximate.", "A shell's centre is the mean energy of the middle 80% of its filled states, over all its element's atoms, and its marks are the means around their 10% and 90% points. Its count includes its share of the bonds, so a formally empty shell has one too.", "Energies are from the Fermi level, and states are counted down to −12 eV, or −17 for La 5d, Sn 5s and Sn 5p. A shell may have gaps between its marks, so its centre is a mean and needn't be a level. Weight in a distant band can pull a mark far out, and the centre too.", "Densities of states are of both spins, and are converged to about 5%, except beside narrow peaks and in dips. Those at the Fermi level are averaged over about 0.1 eV, so beside a steep edge they take in its tail.", "The rest of the states lies in shells that aren't named, such as most elements' outer s, or in no orbital, as between the atoms. Most metals' empty p shells aren't projected on, so their neighbours' counts and shares take in part of that weight.", "The d shell of La is wide enough to take in part of the neighbours' states, so its weight in the filled states and at the Fermi level can be too high.", "The f shell of La is empty in the free atom, so its count is mixed in from other states, and its weight in the filled states and at the Fermi level depends much on the projection.", "These states are calculated without spin–orbit coupling, which would split Sn 5p."], "values": {"filled_shells": {"La 5d": {"electrons_per_atom": 2.2, "centre_eV": -2.89, "lower_mark_eV": -7.8, "upper_mark_eV": -0.7}, "La 4f": {"electrons_per_atom": 0.2, "centre_eV": -1.42, "lower_mark_eV": -4.6, "upper_mark_eV": -0.2}, "Ni 3d": {"electrons_per_atom": 8.9, "centre_eV": -2.35, "lower_mark_eV": -3.4, "upper_mark_eV": -1.4}, "Sn 5s": {"electrons_per_atom": 1.5, "centre_eV": -7.61, "lower_mark_eV": -10.2, "upper_mark_eV": -3.0}, "Sn 5p": {"electrons_per_atom": 2.6, "centre_eV": -3.31, "lower_mark_eV": -7.5, "upper_mark_eV": -1.0}}, "states_at_the_fermi_level_per_eV_per_atom": 0.26, "mean_states_per_eV_per_atom_in_ranges_from_the_fermi_level": {"−1.5 to 0 eV": 0.44, "−0.3 to 0 eV": 0.33, "0 to 0.3 eV": 0.29, "0 to 1.5 eV": 0.89}, "shares_at_the_fermi_level_percent": {"Sn 5p": 40, "La 5d": 21, "Ni 3d": 16, "Sn 5s": 10, "La 4f": 8, "the rest": 5}, "states_at_the_fermi_level_per_eV_per_atom_of_its_element": {"La 5d": 0.28, "La 4f": 0.11, "Ni 3d": 0.21, "Sn 5s": 0.044, "Sn 5p": 0.17}}, "structure": {"cell": {"a": 4.782, "c": 10.527}, "sites": [["La", "2a", 0, 0, 0], ["Ni", "2a", 0, 0, 0.3209], ["Sn", "2a", 0, 0, 0.5562], ["Sn", "4b", 0, 0.5, 0.2384]], "relaxed_in": "r²SCAN", "starting_structure": "a calculated one from the Open Quantum Materials Database"}, "ground_state": {"method": "r²SCAN", "program": "our DFT code", "energy_above_hull_meV_per_atom": 61, "magnetic_order": "none"}, "notes_on_the_results": {"notes": ["Within 1.5 eV of the Fermi level the density of states, per eV and atom and averaged over about 0.1 eV, is highest (3.20) at the upper end of that range. Within 1.5 eV of the Fermi level it is lowest (0.26) at the Fermi level.", "The remaining notes are on the crystal's structure and ground state.", "The crystal lies 61 meV per atom above another structure of this formula, one from OQMD in space group Cmmm."]}, "run_times": {"this_property": ["Our DFT code, r²SCAN single point with density of states (5 atoms, 8×8×8 k-mesh, 15×15×15 k-mesh for the density of states): 2.3 min on 4 vCPUs (Intel Xeon)."]}}